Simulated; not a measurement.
{"series": "Fluorite oxides with 2 Bi on cation sites and 1 anion vacancy, in a cell of 32 formula units, stress-free", "what_changes": "the host", "about": "These values are gathered from the members' own records, and the series may have further members that aren't given here. A pair of members is compared in the methods that have both. The methods disagree on it if two put it in opposite orders, each by more than any stated margin, and it's otherwise too close to tell if one is within that margin. Signs are counted likewise. A percentage is null where the mean size is within the margin. Agreement between methods doesn't show that they're right.", "quantities": [{"quantity": "the monoclinic (P2₁/c) phase's energy over the polar phase's, in meV per formula unit", "methods_and_checks": ["DFT, from structures that the learned potential PET-MAD proposed. Each semilocal functional has its own relaxations, and any other method is a single point on those of r²SCAN+rVV10. The nearest checks against measurements follow, for r²SCAN+rVV10. The tetragonal phase's energy over the monoclinic's at 0 K, against the heats of that change in hot HfO2 and ZrO2: 28% too high on 2 values (mark 30%); the change is 98% off. This missed our marks. Whether the dopants with which one lab found a high remanent polarisation (Y, La, Sr, Ba, Nd, Sm and Er) favour polar over monoclinic HfO2, at 6.25%, more than those with a low one (Al, Ga, In, Mg, Co and Ni): 42 of 42 pairs go the right way. This met our marks. The order within either group wasn't tested. Which way HfO2's phases move with more Y, Sr, Ba, Mg or Ce, against experiment: 5 of 6 go the right way. This met our marks. The wrong one is Mg's."], "members": [{"member": "HfO2", "r²SCAN+rVV10": -24.3, "r²SCAN": -40.0, "PBEsol": -40.3, "LDA": -29.7, "HSE06": -47.6}, {"member": "ZrO2", "r²SCAN+rVV10": -16.7, "r²SCAN": -30.9, "PBEsol": -33.8, "LDA": -21.8, "HSE06": -41.1}], "agreement": {"margin": 2.0, "all methods": {"on_each_member's_sign": {"agree": 2, "disagree": 0}, "on_each_pair's_order": {"agree": 1, "disagree": 0}}, "r²SCAN against r²SCAN+rVV10": {"on_each_member's_sign": {"agree": 2, "disagree": 0}, "on_each_pair's_order": {"agree": 1, "disagree": 0}, "mean_difference": -14.9, "mean_absolute_difference_as_percent_of_the_mean_size": 72.9, "mean_absolute_difference_in_changes_between_members_as_percent_of_their_mean_size": 19.7}, "PBEsol against r²SCAN+rVV10": {"on_each_member's_sign": {"agree": 2, "disagree": 0}, "on_each_pair's_order": {"agree": 1, "disagree": 0}, "mean_difference": -16.5, "mean_absolute_difference_as_percent_of_the_mean_size": 80.7, "mean_absolute_difference_in_changes_between_members_as_percent_of_their_mean_size": 14.5}, "LDA against r²SCAN+rVV10": {"on_each_member's_sign": {"agree": 2, "disagree": 0}, "on_each_pair's_order": {"agree": 1, "disagree": 0}, "mean_difference": -5.25, "mean_absolute_difference_as_percent_of_the_mean_size": 25.6, "mean_absolute_difference_in_changes_between_members_as_percent_of_their_mean_size": 3.9}, "HSE06 against r²SCAN+rVV10": {"on_each_member's_sign": {"agree": 2, "disagree": 0}, "on_each_pair's_order": {"agree": 1, "disagree": 0}, "mean_difference": -23.9, "mean_absolute_difference_as_percent_of_the_mean_size": 116.3, "mean_absolute_difference_in_changes_between_members_as_percent_of_their_mean_size": 14.5}}}, {"quantity": "the tetragonal (P4₂/nmc) phase's energy over the polar phase's, in meV per formula unit", "methods_and_checks": ["DFT, from structures that the learned potential PET-MAD proposed. Each semilocal functional has its own relaxations, and any other method is a single point on those of r²SCAN+rVV10. The nearest checks against measurements follow, for r²SCAN+rVV10. The tetragonal phase's energy over the monoclinic's at 0 K, against the heats of that change in hot HfO2 and ZrO2: 28% too high on 2 values (mark 30%); the change is 98% off. This missed our marks. Whether the dopants with which one lab found a high remanent polarisation (Y, La, Sr, Ba, Nd, Sm and Er) favour polar over monoclinic HfO2, at 6.25%, more than those with a low one (Al, Ga, In, Mg, Co and Ni): 42 of 42 pairs go the right way. This met our marks. The order within either group wasn't tested. Which way HfO2's phases move with more Y, Sr, Ba, Mg or Ce, against experiment: 5 of 6 go the right way. This met our marks. The wrong one is Mg's."], "members": [{"member": "HfO2", "note": "Its own record lists a doubt. The cell that is listed as tetragonal is so only on average. It has distorted with the cell's own period, and only 38% of the Hf and Zr that could have eight bonds keep them. An undistorted tetragonal phase would lie higher.", "r²SCAN+rVV10": 43.7, "r²SCAN": 44.8, "PBEsol": 38.2, "LDA": 33.9, "HSE06": 41.0}, {"member": "ZrO2", "r²SCAN+rVV10": 9.8, "r²SCAN": 13.7, "PBEsol": 9.9, "LDA": -5.3, "HSE06": 15.1}], "agreement": {"margin": 2.0, "all methods": {"on_each_member's_sign": {"agree": 1, "disagree": 1}, "on_each_pair's_order": {"agree": 1, "disagree": 0}}, "r²SCAN against r²SCAN+rVV10": {"on_each_member's_sign": {"agree": 2, "disagree": 0}, "on_each_pair's_order": {"agree": 1, "disagree": 0}, "mean_difference": 2.5, "mean_absolute_difference_as_percent_of_the_mean_size": 9.3, "mean_absolute_difference_in_changes_between_members_as_percent_of_their_mean_size": 8.3}, "PBEsol against r²SCAN+rVV10": {"on_each_member's_sign": {"agree": 2, "disagree": 0}, "on_each_pair's_order": {"agree": 1, "disagree": 0}, "mean_difference": -2.7, "mean_absolute_difference_as_percent_of_the_mean_size": 10.5, "mean_absolute_difference_in_changes_between_members_as_percent_of_their_mean_size": 16.5}, "LDA against r²SCAN+rVV10": {"on_each_member's_sign": {"agree": 1, "disagree": 1}, "on_each_pair's_order": {"agree": 1, "disagree": 0}, "mean_difference": -12.5, "mean_absolute_difference_as_percent_of_the_mean_size": 46.5, "mean_absolute_difference_in_changes_between_members_as_percent_of_their_mean_size": 15.6}, "HSE06 against r²SCAN+rVV10": {"on_each_member's_sign": {"agree": 2, "disagree": 0}, "on_each_pair's_order": {"agree": 1, "disagree": 0}, "mean_difference": 1.3, "mean_absolute_difference_as_percent_of_the_mean_size": 15.0, "mean_absolute_difference_in_changes_between_members_as_percent_of_their_mean_size": 23.6}}}, {"quantity": "the polar phase's gap, in eV", "methods_and_checks": ["DFT, from structures that the learned potential PET-MAD proposed. Each semilocal functional has its own relaxations, and any other method is a single point on those of r²SCAN+rVV10. The gap counts a defect's level. The nearest checks against measurements follow. The HSE06 gap, against a film of Hf0.5Zr0.5O2: 6% too high on 1 value (mark 10%). This met our marks."], "members": [{"member": "HfO2", "r²SCAN+rVV10": 2.93, "r²SCAN": 3.04, "PBEsol": 2.59, "LDA": 2.51, "HSE06": 3.69}, {"member": "ZrO2", "r²SCAN+rVV10": 2.87, "r²SCAN": 2.96, "PBEsol": 2.53, "LDA": 2.46, "HSE06": 3.63}], "agreement": {"margin": 0.03, "all methods": {"on_each_member's_sign": {"agree": 2, "disagree": 0}, "on_each_pair's_order": {"agree": 1, "disagree": 0}}, "r²SCAN against r²SCAN+rVV10": {"on_each_member's_sign": {"agree": 2, "disagree": 0}, "on_each_pair's_order": {"agree": 1, "disagree": 0}, "mean_difference": 0.1, "mean_absolute_difference_as_percent_of_the_mean_size": 3.4, "mean_absolute_difference_in_changes_between_members_as_percent_of_their_mean_size": 33.3}, "PBEsol against r²SCAN+rVV10": {"on_each_member's_sign": {"agree": 2, "disagree": 0}, "on_each_pair's_order": {"agree": 1, "disagree": 0}, "mean_difference": -0.34, "mean_absolute_difference_as_percent_of_the_mean_size": 11.7, "mean_absolute_difference_in_changes_between_members_as_percent_of_their_mean_size": 0.0}, "LDA against r²SCAN+rVV10": {"on_each_member's_sign": {"agree": 2, "disagree": 0}, "on_each_pair's_order": {"agree": 1, "disagree": 0}, "mean_difference": -0.415, "mean_absolute_difference_as_percent_of_the_mean_size": 14.3, "mean_absolute_difference_in_changes_between_members_as_percent_of_their_mean_size": 16.7}, "HSE06 against r²SCAN+rVV10": {"on_each_member's_sign": {"agree": 2, "disagree": 0}, "on_each_pair's_order": {"agree": 1, "disagree": 0}, "mean_difference": 0.76, "mean_absolute_difference_as_percent_of_the_mean_size": 26.2, "mean_absolute_difference_in_changes_between_members_as_percent_of_their_mean_size": 0.0}}}, {"quantity": "the barrier to uniform reversal by the tetragonal structure, in meV per formula unit", "methods_and_checks": ["DFT, from structures that the learned potential PET-MAD proposed. Each semilocal functional has its own relaxations, and any other method is a single point on those of r²SCAN+rVV10. A barrier is its top over the starting state, so it leaves out the larger climb from any lower structure on the way. Barriers have no measured values. The nearest checks against measurements follow, for r²SCAN+rVV10. The steepest slope of a uniform reversal's energy against its polarisation, on the route where it's least, against the coercive fields along c of (111) HfO2 films with Ce, Y or Zr: 7.7 times as large on 5 values (mark 50%). This missed our marks. Films switch by nuclei and moving walls."], "members": [{"member": "HfO2", "r²SCAN+rVV10": 87.0, "r²SCAN": 84.8, "PBEsol": 79.5, "LDA": 79.4, "HSE06": 80.5}, {"member": "ZrO2", "r²SCAN+rVV10": 51.6, "r²SCAN": 50.9, "PBEsol": 48.5, "LDA": 44.0, "HSE06": 50.3}], "agreement": {"margin": 2.0, "all methods": {"on_each_member's_sign": {"agree": 2, "disagree": 0}, "on_each_pair's_order": {"agree": 1, "disagree": 0}}, "r²SCAN against r²SCAN+rVV10": {"on_each_member's_sign": {"agree": 2, "disagree": 0}, "on_each_pair's_order": {"agree": 1, "disagree": 0}, "mean_difference": -1.45, "mean_absolute_difference_as_percent_of_the_mean_size": 2.1, "mean_absolute_difference_in_changes_between_members_as_percent_of_their_mean_size": 4.2}, "PBEsol against r²SCAN+rVV10": {"on_each_member's_sign": {"agree": 2, "disagree": 0}, "on_each_pair's_order": {"agree": 1, "disagree": 0}, "mean_difference": -5.3, "mean_absolute_difference_as_percent_of_the_mean_size": 7.6, "mean_absolute_difference_in_changes_between_members_as_percent_of_their_mean_size": 12.4}, "LDA against r²SCAN+rVV10": {"on_each_member's_sign": {"agree": 2, "disagree": 0}, "on_each_pair's_order": {"agree": 1, "disagree": 0}, "mean_difference": -7.6, "mean_absolute_difference_as_percent_of_the_mean_size": 11.0, "mean_absolute_difference_in_changes_between_members_as_percent_of_their_mean_size": 0.0}, "HSE06 against r²SCAN+rVV10": {"on_each_member's_sign": {"agree": 2, "disagree": 0}, "on_each_pair's_order": {"agree": 1, "disagree": 0}, "mean_difference": -3.9, "mean_absolute_difference_as_percent_of_the_mean_size": 5.6, "mean_absolute_difference_in_changes_between_members_as_percent_of_their_mean_size": 14.7}}}, {"quantity": "the barrier to uniform reversal across the cation planes, in meV per formula unit", "methods_and_checks": ["DFT, from structures that the learned potential PET-MAD proposed. Each semilocal functional has its own relaxations, and any other method is a single point on those of r²SCAN+rVV10. A barrier is its top over the starting state, so it leaves out the larger climb from any lower structure on the way. Barriers have no measured values. The nearest checks against measurements follow, for r²SCAN+rVV10. The steepest slope of a uniform reversal's energy against its polarisation, on the route where it's least, against the coercive fields along c of (111) HfO2 films with Ce, Y or Zr: 7.7 times as large on 5 values (mark 50%). This missed our marks. Films switch by nuclei and moving walls."], "members": [{"member": "HfO2", "r²SCAN+rVV10": 158.7, "r²SCAN": 171.0, "PBEsol": 158.5, "LDA": 155.2, "HSE06": 187.4}, {"member": "ZrO2", "r²SCAN+rVV10": 126.7, "r²SCAN": 138.9, "PBEsol": 129.7, "LDA": 126.3, "HSE06": 158.4}], "agreement": {"margin": 2.0, "all methods": {"on_each_member's_sign": {"agree": 2, "disagree": 0}, "on_each_pair's_order": {"agree": 1, "disagree": 0}}, "r²SCAN against r²SCAN+rVV10": {"on_each_member's_sign": {"agree": 2, "disagree": 0}, "on_each_pair's_order": {"agree": 1, "disagree": 0}, "mean_difference": 12.3, "mean_absolute_difference_as_percent_of_the_mean_size": 8.6, "mean_absolute_difference_in_changes_between_members_as_percent_of_their_mean_size": 0.3}, "PBEsol against r²SCAN+rVV10": {"on_each_member's_sign": {"agree": 2, "disagree": 0}, "on_each_pair's_order": {"agree": 1, "disagree": 0}, "mean_difference": 1.4, "mean_absolute_difference_as_percent_of_the_mean_size": 1.1, "mean_absolute_difference_in_changes_between_members_as_percent_of_their_mean_size": 10.0}, "LDA against r²SCAN+rVV10": {"on_each_member's_sign": {"agree": 2, "disagree": 0}, "on_each_pair's_order": {"agree": 1, "disagree": 0}, "mean_difference": -1.95, "mean_absolute_difference_as_percent_of_the_mean_size": 1.4, "mean_absolute_difference_in_changes_between_members_as_percent_of_their_mean_size": 9.7}, "HSE06 against r²SCAN+rVV10": {"on_each_member's_sign": {"agree": 2, "disagree": 0}, "on_each_pair's_order": {"agree": 1, "disagree": 0}, "mean_difference": 30.2, "mean_absolute_difference_as_percent_of_the_mean_size": 21.2, "mean_absolute_difference_in_changes_between_members_as_percent_of_their_mean_size": 9.4}}}, {"quantity": "the barrier on the lowest free path found, in meV per formula unit", "methods_and_checks": ["DFT, from structures that the learned potential PET-MAD proposed. Each semilocal functional has its own relaxations, and any other method is a single point on those of r²SCAN+rVV10. A barrier is its top over the starting state, so it leaves out the larger climb from any lower structure on the way. On a free path the rows of atoms needn't reverse in step, so its barrier depends on the cell's size. The main method is r²SCAN+rVV10. The other methods have only the saddle that is highest in the main one. Barriers have no measured values. The nearest checks against measurements follow, for r²SCAN+rVV10. The steepest slope of a uniform reversal's energy against its polarisation, on the route where it's least, against the coercive fields along c of (111) HfO2 films with Ce, Y or Zr: 7.7 times as large on 5 values (mark 50%). This missed our marks. Films switch by nuclei and moving walls."], "members": [{"member": "HfO2", "r²SCAN+rVV10": 50.9, "r²SCAN": 56.8, "PBEsol": 50.4, "LDA": 48.1}, {"member": "ZrO2", "r²SCAN+rVV10": 35.2, "r²SCAN": 34.0, "PBEsol": 32.7, "LDA": 29.8, "HSE06": 32.4}]}, {"quantity": "the polarisation that reverses by the tetragonal structure, in μC/cm²", "methods_and_checks": ["DFT, from structures that the learned potential PET-MAD proposed. Each semilocal functional has its own relaxations, and any other method is a single point on those of r²SCAN+rVV10. The nearest checks against measurements follow, for r²SCAN+rVV10. The polarisation by the tetragonal route, against spontaneous ones inferred from Y-doped HfO2 films: 12% off on 3 values (mark 20%). This met our marks. That polarisation, against √3 times the remanent one of (111) HfO2 films with Ce, Y or Zr: 2.1 times as large on 5 values (mark 20%); the changes are 46% off; 2 of 2 go the right way. This missed our marks. A remanent value counts only the part of a film that is polar and switches."], "members": [{"member": "HfO2", "r²SCAN+rVV10": 48.2, "r²SCAN": 46.3, "PBEsol": 48.5, "LDA": 50.8}, {"member": "ZrO2", "r²SCAN+rVV10": 46.7, "r²SCAN": 44.8, "PBEsol": 47.6, "LDA": 48.4}], "agreement": {"margin": 0.3, "all methods": {"on_each_member's_sign": {"agree": 2, "disagree": 0}, "on_each_pair's_order": {"agree": 1, "disagree": 0}}, "r²SCAN against r²SCAN+rVV10": {"on_each_member's_sign": {"agree": 2, "disagree": 0}, "on_each_pair's_order": {"agree": 1, "disagree": 0}, "mean_difference": -1.9, "mean_absolute_difference_as_percent_of_the_mean_size": 4.0, "mean_absolute_difference_in_changes_between_members_as_percent_of_their_mean_size": 0.0}, "PBEsol against r²SCAN+rVV10": {"on_each_member's_sign": {"agree": 2, "disagree": 0}, "on_each_pair's_order": {"agree": 1, "disagree": 0}, "mean_difference": 0.6, "mean_absolute_difference_as_percent_of_the_mean_size": 1.3, "mean_absolute_difference_in_changes_between_members_as_percent_of_their_mean_size": 40.0}, "LDA against r²SCAN+rVV10": {"on_each_member's_sign": {"agree": 2, "disagree": 0}, "on_each_pair's_order": {"agree": 1, "disagree": 0}, "mean_difference": 2.15, "mean_absolute_difference_as_percent_of_the_mean_size": 4.5, "mean_absolute_difference_in_changes_between_members_as_percent_of_their_mean_size": 60.0}}}, {"quantity": "the polarisation that reverses across the cation planes, in μC/cm²", "methods_and_checks": ["DFT, from structures that the learned potential PET-MAD proposed. Each semilocal functional has its own relaxations, and any other method is a single point on those of r²SCAN+rVV10. The nearest checks against measurements follow, for r²SCAN+rVV10. The polarisation by the tetragonal route, against spontaneous ones inferred from Y-doped HfO2 films: 12% off on 3 values (mark 20%). This met our marks. That polarisation, against √3 times the remanent one of (111) HfO2 films with Ce, Y or Zr: 2.1 times as large on 5 values (mark 20%); the changes are 46% off; 2 of 2 go the right way. This missed our marks. A remanent value counts only the part of a film that is polar and switches."], "members": [{"member": "HfO2", "r²SCAN+rVV10": 67.6, "r²SCAN": 69.0, "PBEsol": 67.4, "LDA": 67.0}, {"member": "ZrO2", "r²SCAN+rVV10": 66.3, "r²SCAN": 67.7, "PBEsol": 66.1, "LDA": 65.9}], "agreement": {"margin": 0.3, "all methods": {"on_each_member's_sign": {"agree": 2, "disagree": 0}, "on_each_pair's_order": {"agree": 1, "disagree": 0}}, "r²SCAN against r²SCAN+rVV10": {"on_each_member's_sign": {"agree": 2, "disagree": 0}, "on_each_pair's_order": {"agree": 1, "disagree": 0}, "mean_difference": 1.4, "mean_absolute_difference_as_percent_of_the_mean_size": 2.1, "mean_absolute_difference_in_changes_between_members_as_percent_of_their_mean_size": 0.0}, "PBEsol against r²SCAN+rVV10": {"on_each_member's_sign": {"agree": 2, "disagree": 0}, "on_each_pair's_order": {"agree": 1, "disagree": 0}, "mean_difference": -0.2, "mean_absolute_difference_as_percent_of_the_mean_size": 0.3, "mean_absolute_difference_in_changes_between_members_as_percent_of_their_mean_size": 0.0}, "LDA against r²SCAN+rVV10": {"on_each_member's_sign": {"agree": 2, "disagree": 0}, "on_each_pair's_order": {"agree": 1, "disagree": 0}, "mean_difference": -0.5, "mean_absolute_difference_as_percent_of_the_mean_size": 0.7, "mean_absolute_difference_in_changes_between_members_as_percent_of_their_mean_size": 15.4}}}]}